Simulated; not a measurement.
{"formula": "Sc4NS2", "space_group": "Cmmm", "property": "orbital make-up of the electronic states", "method": {"name": "r²SCAN, with Löwdin's projections of the states", "program": "our DFT code", "known_error": "In our tests on 61 crystals, our DFT code and VASP agreed within 0.05 eV on a centre and 1 point on a share nine times in ten, but another choice of orbitals often changes a share by 10 to 60% of itself, and typically moves a centre by 0.1 eV, or by 0.3 for an early metal's d and 0.7 for a metal's p."}, "notes": ["Our DFT code projects the states on free atoms' orbitals, made orthogonal by Löwdin's method, and our own script averages over energy, so counts and shares are approximate.", "A shell's centre is the mean energy of the middle 80% of its filled states, over all its element's atoms, and its marks are the means around their 10% and 90% points. Its count includes its share of the bonds, so a formally empty shell has one too.", "What a shell has below the lowest energy that is counted, as in the 2s bands of N, O and F, is left out, so its count can be short.", "Energies are from the Fermi level, and states are counted down to −12 eV. A shell may have gaps between its marks, so its centre is a mean and needn't be a level. Weight in a distant band can pull a mark far out, and the centre too.", "Densities of states are of both spins, and are converged to about 5%, except beside narrow peaks and in dips. Those at the Fermi level are averaged over about 0.1 eV, so beside a steep edge they take in its tail.", "The rest of the states lies in shells that aren't named, such as most elements' outer s, or in no orbital, as between the atoms. Most metals' empty p shells aren't projected on, so their neighbours' counts and shares take in part of that weight.", "The d shell of Sc is wide enough to take in part of the neighbours' states, so its weight in the filled states and at the Fermi level can be too high."], "values": {"filled_shells": {"Sc 3d": {"electrons_per_atom": 1.8, "centre_eV": -2.62, "lower_mark_eV": -6.1, "upper_mark_eV": -0.3}, "N 2p": {"electrons_per_atom": 4.2, "centre_eV": -4.29, "lower_mark_eV": -5.2, "upper_mark_eV": -4.1}, "S 3p": {"electrons_per_atom": 4.7, "centre_eV": -5.64, "lower_mark_eV": -6.8, "upper_mark_eV": -4.4}}, "states_at_the_fermi_level_per_eV_per_atom": 0.4, "mean_states_per_eV_per_atom_in_ranges_from_the_fermi_level": {"−1.5 to 0 eV": 0.47, "−0.3 to 0 eV": 0.32, "0 to 0.3 eV": 0.4, "0 to 1.5 eV": 0.62}, "shares_at_the_fermi_level_percent": {"Sc 3d": 88, "S 3p": 3, "N 2p": 1, "the rest": 8}, "states_at_the_fermi_level_per_eV_per_atom_of_its_element": {"Sc 3d": 0.62, "N 2p": 0.035, "S 3p": 0.04}}, "structure": {"cell": {"a": 7.158, "b": 9.961, "c": 3.492}, "sites": [["Sc", "4g", 0.2849, 0, 0], ["Sc", "4j", 0, 0.2774, 0.5], ["N", "2c", 0.5, 0, 0.5], ["S", "4e", 0.25, 0.25, 0]], "relaxed_in": "r²SCAN", "starting_structure": "a calculated one from the Alexandria database"}, "ground_state": {"method": "r²SCAN", "program": "our DFT code", "energy_above_hull_meV_per_atom": 89, "magnetic_order": "none"}, "notes_on_the_results": {"notes": ["Within 1.5 eV of the Fermi level the density of states, per eV and atom and averaged over about 0.1 eV, is highest (0.97) at the upper end of that range. Within 1.5 eV of the Fermi level it is lowest (0.10) at the lower end of that range."]}, "run_times": {"this_property": ["Our DFT code, r²SCAN single point with density of states (7 atoms, 360 k-points, 2,736-point k-mesh for the density of states): 24 s on 16 vCPUs (Intel Xeon)."]}}